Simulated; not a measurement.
{"formula": "BiTeBr", "space_group": "P3m1", "property": "Bader charges", "method": {"name": "r²SCAN+rVV10, with Bader's analysis of the density", "program": "our DFT code", "known_error": "In our tests on over 100 crystals, our DFT code's and VASP's mean charges of an element differed by 0.01 e in the median, and by about 0.3 e at most, in perchlorates, where our DFT code's match a calculation with all the electrons."}, "notes": ["A Bader charge is not an oxidation state: in a salt it's usually smaller, and in an alloy it also counts how the atoms share the space.", "Our own script averages the atoms' charges, and gives any maximum of the density on a bond between two like atoms of a non-metal or metalloid to those atoms.", "The values leave out spin–orbit coupling.", "The remaining notes are on the crystal's structure and ground state.", "The ground state's two gaps alone don't show whether spin–orbit coupling has inverted the bands.", "Without spin–orbit coupling, the gap in r²SCAN+rVV10 of a compound of Pb, Bi or Po can be far wider than the real one, as it is in PbTe and Bi₂Te₃.", "With spin–orbit coupling a gap in r²SCAN+rVV10 is usually too narrow, unless the bands are inverted, so it needn't be nearer the real one than the gap without."], "values": {"mean_charges_e": {"Bi": 0.99, "Te": -0.4, "Br": -0.59}, "mean_basin_volumes_Å3": {"Bi": 26.0, "Te": 41.8, "Br": 37.4}}, "structure": {"cell": {"a": 4.282, "c": 6.624}, "sites": [["Bi", "1a", 0, 0, 0], ["Te", "1b", "1/3", "2/3", 0.2621], ["Br", "1c", "2/3", "1/3", 0.7172]], "relaxed_in": "r²SCAN+rVV10", "starting_structure": "a calculated one from the Materials Project"}, "ground_state": {"method": "r²SCAN+rVV10", "program": "our DFT code", "energy_above_hull_meV_per_atom": 0, "magnetic_order": "none"}, "run_times": {"this_property": ["Our DFT code, r²SCAN+rVV10 single point with Bader charges (3 atoms, 450 k-points): 8 s on 4 vCPUs (AMD EPYC)."]}}